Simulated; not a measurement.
{"formula": "KSrPmBr6", "space_group": "P-31c", "property": "band gap", "method": {"name": "HSE06, without phonons or spin–orbit coupling", "program": "our DFT code"}, "notes": ["Real 4f levels can lie within the gap, and absorb light below it.", "The remaining notes are on the crystal's structure and ground state.", "Pm is calculated as trivalent, with its 4f electrons held in the core, so their moment and levels are left out. Its PAW file is pslibrary's, regenerated with an added f projector that was set by agreement with VASP."], "structure": {"cell": {"a": 7.665, "c": 13.362}, "sites": [["K", "2b", 0, 0, 0], ["Sr", "2c", "1/3", "2/3", 0.25], ["Pm", "2d", "2/3", "1/3", 0.25], ["Br", "12i", 0.0161, 0.37, 0.6269]], "relaxed_in": "r²SCAN+rVV10", "starting_structure": "a calculated one from the Alexandria database"}, "values": {"band_gap_eV": 5.45, "gap_type": "indirect", "valence_top_at": "Γ", "conduction_bottom_at": "M", "least_direct_gap_eV": 5.55, "least_direct_gap_at": "M"}, "ground_state": {"method": "r²SCAN+rVV10", "program": "our DFT code", "energy_above_hull_meV_per_atom": 57, "band_gap_eV": 4.71, "magnetic_order_without_4f_moments": "none"}, "notes_on_the_results": {"on_the_method": {"known_error": "In our tests on ten ionic halides to which it gave 4 to 6 eV, HSE06 was 1.1 to 2.6 eV narrower than the measured band gap."}}, "run_times": {"this_property": ["Our DFT code, HSE06 single point with band energies (18 atoms, 12 k-points, bands at 2 k-points): 3.0 min on 16 vCPUs (Intel Xeon)."]}}